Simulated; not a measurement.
{"formula": "Pb2MnO4", "space_group": "P-42_1c", "property": "relaxed structure and ground state", "method": {"name": "LDA", "program": "dft", "in_general": "The crystal is relaxed with density functional theory in a plane-wave PAW code, using LDA, the local density approximation, with spin. DFT starts from a learned potential's guess (PET-MAD or PET-OMat) where that lies near the starting structure, and from the starting structure too where the guess goes far. A few collinear magnetic orders are tried wherever a moment survives, and the relaxation keeps the starting symmetry unless such an order lowers it. All this is at 0 K, for perfectly ordered crystals, without zero-point energy, spin–orbit coupling, a Hubbard U or long-range dispersion forces.", "caveats": ["Spin–orbit coupling, which is left out, may narrow or close this gap. In our tests on 186 insulators with lead, pooled over methods from PBE and r²SCAN to hybrids and G₀W₀, it took 0.3 eV off the gap in the median, and up to 1.4.", "Its PAW files were made for PBE, and in tests two programs' LDA formation energies typically differed by 0.01 eV per atom, and by 0.02 in oxides."]}, "values": {"volume_Å3_per_atom": 14.26, "density_g_per_cm3": 8.87, "formation_energy_eV_per_atom": -1.599, "band_gap_eV": 1.23, "least_direct_gap_eV": 1.27, "magnetic_order": "antiferromagnetic", "net_spin_moment_μB_per_formula_unit": 0.0, "largest_atomic_spin_moment_μB": 2.2}, "structure": {"cell": {"a": 12.561, "c": 5.061}, "sites": [["Pb", "8e", 0.0092, 0.3324, 0.2055], ["Pb", "8e", 0.08, 0.1206, 0.7596], ["Mn", "8e", 0.1936, 0.7708, 0.7572], ["O", "8e", 0.0585, 0.7711, 0.8968], ["O", "8e", 0.0866, 0.1834, 0.3417], ["O", "8e", 0.1414, 0.722, 0.4307], ["O", "8e", 0.1756, 0.2585, 0.9312]], "relaxed_in": "LDA", "starting_structure": "a measured one from the Crystallography Open Database", "before_relaxation": {"space_group": "P-42_1c", "cell": {"a": 12.773, "c": 5.142}, "sites": [["Pb", "8e", 0.007, 0.3308, 0.2039], ["Pb", "8e", 0.0776, 0.1221, 0.7563], ["Mn", "8e", 0.1959, 0.7719, 0.7633], ["O", "8e", 0.055, 0.772, 0.928], ["O", "8e", 0.082, 0.186, 0.38], ["O", "8e", 0.138, 0.713, 0.445], ["O", "8e", 0.165, 0.251, 0.945]]}}, "measured": ["Measured at an unlisted temperature: a = 12.773 Å and c = 5.142 Å (Teichert and Müller-Buschbaum, Zeitschrift für anorganische und allgemeine Chemie, 1991; COD 2002499). The relaxed volume is 4.8% smaller. In the measured cell, the relaxed fractional coordinates put every atom within 0.21 Å of its measured place. One Mn atom's 6 nearest O in the measured crystal lie at a mean of 1.97 Å, and in the relaxed one the same atoms lie at a mean of 1.88 Å. One Pb atom's 3 nearest O in the measured crystal lie at a mean of 2.22 Å, and in the relaxed one the same atoms lie at a mean of 2.28 Å. Either the calculation or the measurement may be at fault, since published coordinates are often much less sure than the cell."], "notes_on_the_results": {"notes": ["Relaxed Pb₂MnO₄: space group P-42_1c, 56 atoms in the primitive cell, 14.26 Å³ per atom, 8.87 g/cm³", "Neighbours: Pb1 has 4 O (3 at 2.20 to 2.31 and 1 at 2.68 Å) [PbO₄, all to one side, with angles of 62 to 142°; 1 more O at 3.13 Å]. Pb2 has 6 O (3 at 2.26 to 2.32 and 3 at 2.67 to 2.95 Å) [1 more O at 3.05 Å]. Mn has 6 O at 1.84 to 1.91 Å [MnO₆ octahedron, angles 80 to 101°]. O1 and O2 have 1 Mn at 1.84 to 1.86 Å and 3 Pb (2 at 2.20 to 2.32 and 1 at 2.67 to 2.95 Å). O3 and O4 have 2 Mn at 1.88 to 1.91 Å (98 to 100° apart) and 2 Pb (1 at 2.28 to 2.31 and 1 at 2.68 Å). The shortest Mn–Mn distance is 2.88 Å, Pb–Mn 3.21 Å and Pb–Pb 3.54 Å.", "DFT ends in this structure both from the starting structure and from a learned potential's guess.", "Formation energy: −1.599 eV per atom, from fcc Pb (space group Fm-3m), α-Mn (space group I-43m) and O₂ molecules.", "Magnetism: antiferromagnetic, with no net moment. Spins are opposed in all of the Mn–Mn pairs at 2.88 Å. The spins form alternating (001) layers, 2.5 Å apart. The moments within atomic spheres, whose radii are about 0.4 of each atom's shortest bond and so grow with it, are Mn ±2.20, O1 ±0.04 μB.", "This is the lowest state found from 29 collinear starts. On the structure relaxed from parallel spins, rougher runs with fewer k-points give the states these energies in meV per Mn, by the share of Mn–Mn pairs that are opposed: this order (all at 2.88 Å, all at 5.87 Å and none at 6.31 Å), −24; all at 2.88 Å, half at 5.87 Å and half at 6.31 Å, −23; 3/4 at 2.88 Å, half at 5.87 Å and 3/4 at 6.31 Å, −20; 3/4 at 2.88 Å, 3/4 at 5.87 Å and 1/4 at 6.31 Å, −19.9; parallel, 0. With each relaxed and with the full k-points, this state lies 27 meV per Mn below parallel spins. The list leaves out further states, from −19.6 up.", "Band gap (LDA): 1.23 eV, indirect, from Γ to a point near k = (0.44, 0, 0.5). The least direct gap is 1.27 eV, at a point near k = (0.06, 0.06, 0.4). Spin–orbit coupling, which is left out, may narrow or close this gap. In our tests on 186 insulators with lead, pooled over methods from PBE and r²SCAN to hybrids and G₀W₀, it took 0.3 eV off the gap in the median, and up to 1.4. Here k is in the reciprocal axes of the conventional cell."]}, "run_times": {"this_calculation": ["The learned potential PET-OMat, first guess at the structure, which DFT may not use (56 atoms): 12 s on 4 vCPUs (AMD EPYC).", "LDA single point, 4 runs (56 atoms): from 1.9 min (16 k-points, light settings) to 4.0 min (12 k-points, spin-polarised) on 4 vCPUs (Intel Xeon), summing to 14 min.", "LDA single point, 33 runs (spin-polarised): from 20 s (56 atoms, 16 k-points, light settings) to 2.9 min (56 atoms, 72 k-points) on 16 vCPUs, summing to 30 min.", "LDA relaxation, 4 runs (56 atoms, spin-polarised): from 60 s (12 k-points, 5 steps) to 3.1 min (12 k-points, 6 steps) on 16 vCPUs, summing to 6.3 min.", "LDA single point with band energies, 4 runs (56 atoms, 72 k-points, spin-polarised): from 2.5 min (bands at 20 k-points) to 5.4 min (bands at 52 k-points) on 16 vCPUs (Intel Xeon), summing to 14 min.", "Together these used 14 vCPU-hours."]}}